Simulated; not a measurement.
{"material": "amorphous B₀.₉Al₀.₁O₁.₅ on monolayer MoS₂", "family": "amorphous insulators on monolayer channels", "design": {"channel": "MoS2", "host": "B", "guest": "Al", "share": 0.1, "nitrogen": 0}, "what": "one periodic stack of amorphous B₀.₉Al₀.₁O₁.₅ and monolayer MoS₂, with two interfaces", "formula": "Al6Mo12B52H8O91S24", "method": "A stack is periodic, with one perfect trigonal prismatic sheet of 12 formula units between the two faces of a film of the insulator. The film was melted and quenched alone by the learned potential PET-MAD, with every mass set to 25 u, and four hydrogens on each face, which extra anions balance (two H₂O in an oxide). Restraints kept it within 21 Å, the anions apart, and each hydrogen on an anion near its face. That potential, with D3's dispersion, laid the sheet on the film and set the stack's height. Then r²SCAN+rVV10 relaxed its atoms for up to about eight steps at Γ, and r²SCAN at one other k-point lined up the sheet and the film's middle by the potentials at their atoms. The insulator's edges are medians over 6 cells of the glass alone, which PET-MAD quenched and r²SCAN relaxed. They are from PBE0 with 1/ε∞ of exact exchange, in one snapshot of PET-MAD's zero-point and 300 K vibrations. The sheet is cut from the 2H crystal, as r²SCAN+rVV10 relaxes that. Its edges are the free sheet's in HSE06, each moved as spin–orbit coupling moves r²SCAN's. The code is our DFT code, but for the crystal, the spin–orbit shifts and the glass's ε∞, which are VASP's.", "check_against_measurements": {"summary": "This method failed its check, against 20 barriers for holes by photoemission on MoS₂ and WS₂ of one or more layers. A change of insulator was 1.31 eV off (root mean square), where 0.5 was allowed and predicting no change gives 1.28. The values were 1.0 eV off, and the worst, one each of TiO₂ and ZnO, 2.5 eV. Three changes of channel on silica were 0.95 eV off, against 0.57. Six conduction edges by internal photoemission were from 0.4 eV too low to 1.4 eV too high. These figures are from before hydrogen was tethered to the anions in the melt. The channel's gap, which the barrier for electrons subtracts, is unchecked, as are the density, the permittivity and the bonds.", "properties": {}}, "caveats": ["The barriers rest on the dipoles of the film's faces, which the potential and the assumed amount of hydrogen set, and the standard errors leave that out. The potential feels no long-range field, and nothing keeps a film unpolarised. So a stack's barriers are for the film's middle, between faces whose own can differ by 2 eV. An insulator that is grown on a sheet may meet it quite differently, and its screening of the sheet's gap isn't included.", "A stack has a gap if r²SCAN gives it over 0.3 eV at its one k-point. The others are averaged in, and the mean is unsound if they are the majority.", "By our own rule, a cell is partly crystallised if its cations' strongest Bragg peak is over half a perfect crystal's. Glassy ones have 0.15 to 0.4 of it, and some lie between.", "The hybrid's gaps of these glasses can miss those of real films by about 2 eV either way. Silica's is 9.9 eV against a measured 8.9 (Afanas'ev and Stesmans, 2000).", "The quick quench leaves defects in some films, such as molecules of water, or silicon with under four anions."], "this_stack": {"electron_barrier_ev": 1.85, "hole_barrier_ev": 6.094, "r2scan_gap_at_one_k_point_ev": 2.104}, "mean_of_all_stacks": {"electron_barrier_ev": 3.479, "hole_barrier_ev": 4.465, "percent_with_a_gap": 100.0}, "partly_crystallised": false, "strongest_bragg_peak_of_the_cations": 0.157, "closest_pair_across_without_hydrogen": {"atoms": "S–O", "angstrom": 2.82}, "hydrogens_on_no_anion": 0, "oxygens_with_two_or_more_hydrogens": 2, "quench_ps": 15.0, "structure_from_learned_potential": {"lattice_angstrom": [[11.0, 0.0, 0.0], [-5.5, 9.526, 0.0], [0.0, 0.0, 26.155]], "sites_fractional": [["Mo", 0.1738, 0.652, 0.0512], ["S", 0.8408, 0.3187, 0.9919], ["S", 0.8387, 0.3189, 0.1107], ["Mo", 0.3403, 0.9859, 0.0513], ["S", 0.0081, 0.6529, 0.9919], ["S", 0.0072, 0.6508, 0.1106], ["Mo", 0.1751, 0.1524, 0.0527], ["S", 0.8417, 0.8193, 0.992], ["S", 0.8395, 0.8178, 0.1111], ["Mo", 0.3404, 0.4856, 0.0514], ["S", 0.0088, 0.152, 0.9946], ["S", 0.0069, 0.1522, 0.112], ["Mo", 0.5063, 0.8182, 0.0508], ["S", 0.1732, 0.4848, 0.9921], ["S", 0.1746, 0.4867, 0.111], ["Mo", 0.5069, 0.3195, 0.0509], ["S", 0.1727, 0.9853, 0.9927], ["S", 0.1744, 0.9849, 0.1117], ["Mo", 0.6735, 0.652, 0.0509], ["S", 0.3393, 0.3187, 0.9922], ["S", 0.3424, 0.3211, 0.1112], ["Mo", 0.8407, 0.9846, 0.0517], ["S", 0.5064, 0.6516, 0.9913], ["S", 0.5073, 0.6528, 0.1104], ["Mo", 0.6725, 0.1522, 0.051], ["S", 0.3394, 0.8189, 0.9916], ["S", 0.3407, 0.8192, 0.1105], ["Mo", 0.8403, 0.486, 0.0509], ["S", 0.5061, 0.1527, 0.9915], ["S", 0.5067, 0.1537, 0.1104], ["Mo", 0.0072, 0.8181, 0.0519], ["S", 0.6737, 0.4859, 0.9913], ["S", 0.6735, 0.4858, 0.1103], ["Mo", 0.0074, 0.3192, 0.0521], ["S", 0.6744, 0.9858, 0.9916], ["S", 0.6735, 0.9852, 0.1098], ["B", 0.7479, 0.1456, 0.8079], ["O", 0.9372, 0.3751, 0.4595], ["B", 0.3027, 0.8687, 0.8574], ["B", 0.6455, 0.7814, 0.8529], ["O", 0.0939, 0.8176, 0.5899], ["O", 0.0, 0.174, 0.8953], ["O", 0.9735, 0.1938, 0.6784], ["B", 0.0963, 0.2184, 0.7013], ["O", 0.5103, 0.8853, 0.7105], ["O", 0.5969, 0.6445, 0.8473], ["O", 0.6679, 0.4769, 0.5364], ["B", 0.7655, 0.5157, 0.5738], ["O", 0.1244, 0.7029, 0.7448], ["B", 0.4878, 0.5605, 0.8081], ["O", 0.2225, 0.0742, 0.2622], ["O", 0.4288, 0.4097, 0.8141], ["O", 0.2729, 0.5145, 0.5969], ["B", 0.4063, 0.4423, 0.2975], ["O", 0.8894, 0.1368, 0.8022], ["B", 0.4834, 0.4764, 0.437], ["O", 0.3748, 0.5957, 0.8138], ["O", 0.3316, 0.4815, 0.328], ["O", 0.3683, 0.9214, 0.5713], ["B", 0.5801, 0.524, 0.7278], ["O", 0.2199, 0.5253, 0.397], ["O", 0.4281, 0.1047, 0.3038], ["B", 0.0555, 0.9739, 0.5143], ["B", 0.9387, 0.62, 0.3367], ["O", 0.2719, 0.1211, 0.8867], ["B", 0.7666, 0.2951, 0.6024], ["O", 0.6969, 0.2063, 0.5629], ["O", 0.6516, 0.0654, 0.7674], ["O", 0.5469, 0.5194, 0.2932], ["O", 0.9797, 0.0306, 0.4875], ["O", 0.3345, 0.9481, 0.2342], ["O", 0.1872, 0.2842, 0.5625], ["O", 0.2833, 0.7379, 0.8451], ["B", 0.3238, 0.0874, 0.7405], ["B", 0.7308, 0.8477, 0.6869], ["O", 0.2728, 0.9477, 0.7519], ["O", 0.3575, 0.4166, 0.4124], ["O", 0.4969, 0.3814, 0.7308], ["O", 0.5322, 0.8246, 0.8486], ["B", 0.4551, 0.9353, 0.238], ["B", 0.4967, 0.7903, 0.674], ["B", 0.399, 0.7864, 0.3153], ["O", 0.0134, 0.6286, 0.3801], ["B", 0.642, 0.7506, 0.4479], ["O", 0.3559, 0.18, 0.7793], ["O", 0.9119, 0.1462, 0.3176], ["B", 0.2677, 0.622, 0.6219], ["O", 0.8943, 0.5063, 0.7616], ["O", 0.2048, 0.1864, 0.3383], ["B", 0.172, 0.0036, 0.8621], ["O", 0.8419, 0.6569, 0.5869], ["O", 0.0043, 0.7689, 0.217], ["Al", 0.1904, 0.6597, 0.3805], ["Al", 0.8162, 0.9303, 0.5254], ["O", 0.206, 0.8434, 0.6692], ["O", 0.2635, 0.746, 0.3235], ["Al", 0.2351, 0.9388, 0.5413], ["O", 0.575, 0.6161, 0.4303], ["B", 0.3873, 0.7096, 0.8346], ["B", 0.4535, 0.9766, 0.5305], ["B", 0.9831, 0.624, 0.7354], ["B", 0.2962, 0.1943, 0.659], ["O", 0.3044, 0.0711, 0.386], ["B", 0.928, 0.2882, 0.4212], ["O", 0.9715, 0.1917, 0.4293], ["O", 0.9132, 0.5156, 0.303], ["O", 0.0994, 0.2196, 0.7531], ["O", 0.3351, 0.3212, 0.2676], ["B", 0.8468, 0.0062, 0.3292], ["O", 0.1906, 0.8859, 0.8622], ["O", 0.703, 0.9355, 0.3289], ["B", 0.6966, 0.0854, 0.5491], ["Al", 0.034, 0.7422, 0.4408], ["B", 0.0348, 0.1228, 0.445], ["B", 0.9538, 0.7801, 0.5784], ["O", 0.7224, 0.6048, 0.2318], ["O", 0.1881, 0.0764, 0.5408], ["O", 0.6873, 0.0781, 0.8563], ["O", 0.4657, 0.8442, 0.27], ["O", 0.7891, 0.4284, 0.6034], ["Al", 0.9289, 0.0374, 0.8517], ["O", 0.5649, 0.0232, 0.2083], ["B", 0.217, 0.1319, 0.3823], ["O", 0.6901, 0.7847, 0.4962], ["O", 0.9338, 0.6776, 0.6982], ["B", 0.3045, 0.4791, 0.3794], ["O", 0.0347, 0.3436, 0.6049], ["B", 0.9199, 0.8251, 0.3597], ["O", 0.672, 0.3964, 0.2797], ["O", 0.9218, 0.9407, 0.3382], ["O", 0.517, 0.3914, 0.4646], ["B", 0.8149, 0.6852, 0.6909], ["B", 0.2036, 0.8316, 0.7218], ["B", 0.9956, 0.2413, 0.7736], ["O", 0.0535, 0.9881, 0.8409], ["O", 0.485, 0.0291, 0.383], ["O", 0.5799, 0.9894, 0.522], ["O", 0.9501, 0.5936, 0.4801], ["O", 0.3861, 0.0158, 0.4932], ["O", 0.7479, 0.9441, 0.7229], ["O", 0.4398, 0.9768, 0.8645], ["O", 0.6115, 0.7833, 0.6572], ["O", 0.3305, 0.205, 0.6075], ["B", 0.8602, 0.2349, 0.3275], ["O", 0.8724, 0.293, 0.3752], ["O", 0.6672, 0.8552, 0.4135], ["O", 0.7843, 0.2892, 0.8058], ["B", 0.4259, 0.3259, 0.776], ["O", 0.7727, 0.883, 0.8628], ["O", 0.865, 0.651, 0.8889], ["B", 0.5568, 0.9687, 0.8569], ["B", 0.8918, 0.3871, 0.7782], ["O", 0.5601, 0.6116, 0.7582], ["O", 0.8957, 0.7151, 0.3272], ["O", 0.208, 0.2438, 0.6716], ["O", 0.3671, 0.7042, 0.6552], ["O", 0.9543, 0.8256, 0.4089], ["B", 0.2521, 0.1948, 0.289], ["B", 0.4168, 0.0753, 0.3537], ["B", 0.6409, 0.4217, 0.4881], ["O", 0.8364, 0.8171, 0.6805], ["O", 0.221, 0.7913, 0.4286], ["O", 0.686, 0.57, 0.6923], ["Al", 0.3527, 0.9654, 0.4297], ["O", 0.7998, 0.0566, 0.5578], ["O", 0.813, 0.2484, 0.6424], ["O", 0.7958, 0.2709, 0.2905], ["B", 0.6502, 0.507, 0.2675], ["O", 0.3361, 0.1233, 0.6895], ["O", 0.0989, 0.8823, 0.4925], ["O", 0.1585, 0.648, 0.6124], ["B", 0.7919, 0.3943, 0.2908], ["O", 0.7302, 0.3895, 0.4633], ["B", 0.8748, 0.4565, 0.4673], ["B", 0.1668, 0.3811, 0.5894], ["O", 0.0003, 0.3645, 0.7634], ["O", 0.4736, 0.7724, 0.3557], ["B", 0.1538, 0.7628, 0.628], ["B", 0.2375, 0.1979, 0.5715], ["B", 0.3257, 0.0406, 0.2654], ["O", 0.943, 0.8899, 0.5553], ["B", 0.6136, 0.851, 0.3656], ["B", 0.942, 0.2601, 0.6415], ["O", 0.1508, 0.1259, 0.4263], ["B", 0.6393, 0.9687, 0.734], ["H", 0.9987, 0.8305, 0.2418], ["H", 0.8159, 0.6227, 0.2231], ["H", 0.6479, 0.0187, 0.2164], ["H", 0.0977, 0.7834, 0.2209], ["H", 0.9503, 0.2243, 0.8998], ["H", 0.2606, 0.2013, 0.8807], ["H", 0.9467, 0.7251, 0.8722], ["H", 0.7855, 0.6451, 0.8708]]}, "structure_after_r2scan": {"lattice_angstrom": [[11.0, 0.0, 0.0], [-5.5, 9.526, 0.0], [0.0, 0.0, 26.155]], "sites_fractional": [["Mo", 0.2359, 0.6392, 0.0504], ["S", 0.903, 0.3066, 0.9915], ["S", 0.9021, 0.3064, 0.1106], ["Mo", 0.4031, 0.9729, 0.0509], ["S", 0.0692, 0.6396, 0.9906], ["S", 0.0697, 0.6393, 0.1101], ["Mo", 0.2371, 0.1395, 0.0518], ["S", 0.9038, 0.8073, 0.9904], ["S", 0.9024, 0.806, 0.11], ["Mo", 0.4028, 0.473, 0.0506], ["S", 0.0727, 0.1404, 0.9926], ["S", 0.0695, 0.1393, 0.1112], ["Mo", 0.5697, 0.806, 0.0504], ["S", 0.2354, 0.4719, 0.9908], ["S", 0.2366, 0.4735, 0.1104], ["Mo", 0.5697, 0.307, 0.0504], ["S", 0.2369, 0.9734, 0.9915], ["S", 0.2361, 0.9714, 0.1109], ["Mo", 0.7363, 0.6399, 0.0501], ["S", 0.4018, 0.3055, 0.9911], ["S", 0.4044, 0.3077, 0.1108], ["Mo", 0.9038, 0.9733, 0.0507], ["S", 0.5692, 0.6394, 0.9905], ["S", 0.5698, 0.6397, 0.11], ["Mo", 0.7357, 0.1397, 0.0508], ["S", 0.4028, 0.8064, 0.9906], ["S", 0.4028, 0.8053, 0.1101], ["Mo", 0.9025, 0.4732, 0.0506], ["S", 0.5693, 0.1395, 0.9908], ["S", 0.5693, 0.1413, 0.1099], ["Mo", 0.0695, 0.8061, 0.0506], ["S", 0.7361, 0.4729, 0.9905], ["S", 0.7362, 0.4738, 0.1102], ["Mo", 0.0697, 0.3061, 0.0512], ["S", 0.7367, 0.9735, 0.991], ["S", 0.7369, 0.9726, 0.1098], ["B", 0.7018, 0.139, 0.8113], ["O", 0.9462, 0.3884, 0.4568], ["B", 0.2534, 0.8607, 0.8565], ["B", 0.5969, 0.7738, 0.8531], ["O", 0.0747, 0.8231, 0.5915], ["O", 0.9621, 0.1608, 0.898], ["O", 0.9178, 0.1546, 0.6747], ["B", 0.0366, 0.176, 0.7007], ["O", 0.4616, 0.8687, 0.7178], ["O", 0.5488, 0.6381, 0.8444], ["O", 0.6657, 0.4835, 0.5316], ["B", 0.7539, 0.5217, 0.5721], ["O", 0.0815, 0.6921, 0.7465], ["B", 0.441, 0.5566, 0.8056], ["O", 0.2641, 0.0917, 0.2669], ["O", 0.3815, 0.4054, 0.8118], ["O", 0.2429, 0.5109, 0.5991], ["B", 0.4244, 0.4636, 0.2966], ["O", 0.8409, 0.126, 0.8052], ["B", 0.4881, 0.4877, 0.4335], ["O", 0.3291, 0.5929, 0.8098], ["O", 0.3471, 0.5031, 0.326], ["O", 0.3477, 0.9191, 0.5778], ["B", 0.5338, 0.5158, 0.7259], ["O", 0.2283, 0.5452, 0.3935], ["O", 0.4653, 0.1215, 0.3117], ["B", 0.0488, 0.9816, 0.5141], ["B", 0.951, 0.643, 0.3349], ["O", 0.205, 0.1024, 0.8904], ["B", 0.7462, 0.298, 0.5995], ["O", 0.6872, 0.2178, 0.5567], ["O", 0.6065, 0.0605, 0.7698], ["O", 0.5638, 0.5474, 0.2908], ["O", 0.9775, 0.0389, 0.4848], ["O", 0.3945, 0.989, 0.2353], ["O", 0.1576, 0.28, 0.5665], ["O", 0.2358, 0.7312, 0.8427], ["B", 0.289, 0.0782, 0.7431], ["B", 0.6843, 0.8374, 0.6919], ["O", 0.2331, 0.938, 0.7552], ["O", 0.3606, 0.4318, 0.4105], ["O", 0.4448, 0.373, 0.7282], ["O", 0.484, 0.8181, 0.848], ["B", 0.4948, 0.9474, 0.2373], ["B", 0.4501, 0.7759, 0.681], ["B", 0.4188, 0.8065, 0.3166], ["O", 0.03, 0.6568, 0.378], ["B", 0.6477, 0.7596, 0.4476], ["O", 0.3134, 0.1737, 0.7801], ["O", 0.9272, 0.1689, 0.3133], ["B", 0.2324, 0.6138, 0.6255], ["O", 0.8502, 0.4924, 0.7584], ["O", 0.2219, 0.1984, 0.3395], ["B", 0.1148, 0.9888, 0.862], ["O", 0.8248, 0.6628, 0.5859], ["O", 0.03, 0.7679, 0.2256], ["Al", 0.2051, 0.6852, 0.38], ["Al", 0.8112, 0.943, 0.5221], ["O", 0.1724, 0.8347, 0.6723], ["O", 0.2876, 0.7803, 0.3257], ["Al", 0.2223, 0.9449, 0.5456], ["O", 0.5804, 0.6278, 0.428], ["B", 0.341, 0.705, 0.8326], ["B", 0.4383, 0.9755, 0.5387], ["B", 0.9408, 0.6146, 0.7357], ["B", 0.2609, 0.1753, 0.6624], ["O", 0.3236, 0.0907, 0.3903], ["B", 0.9384, 0.3026, 0.4181], ["O", 0.9833, 0.2066, 0.4258], ["O", 0.927, 0.5358, 0.3033], ["O", 0.0405, 0.1918, 0.7518], ["O", 0.3591, 0.3368, 0.2704], ["B", 0.8603, 0.0314, 0.3285], ["O", 0.14, 0.8756, 0.86], ["O", 0.7176, 0.97, 0.3333], ["B", 0.6871, 0.0945, 0.5466], ["Al", 0.0405, 0.7584, 0.4394], ["B", 0.0407, 0.1337, 0.443], ["B", 0.9368, 0.7866, 0.5783], ["O", 0.7441, 0.6366, 0.2312], ["O", 0.1763, 0.0835, 0.5432], ["O", 0.6378, 0.071, 0.8587], ["O", 0.4853, 0.8475, 0.2707], ["O", 0.7731, 0.433, 0.6026], ["Al", 0.88, 0.026, 0.8548], ["O", 0.605, 0.0112, 0.2054], ["B", 0.2325, 0.1463, 0.3842], ["O", 0.6848, 0.7892, 0.4971], ["O", 0.8952, 0.6753, 0.6996], ["B", 0.3127, 0.4978, 0.3765], ["O", 0.01, 0.3407, 0.6133], ["B", 0.9278, 0.8443, 0.3586], ["O", 0.6877, 0.4233, 0.2778], ["O", 0.9294, 0.9599, 0.3372], ["O", 0.5234, 0.3999, 0.458], ["B", 0.7733, 0.6778, 0.6928], ["B", 0.165, 0.8216, 0.7252], ["B", 0.9404, 0.2199, 0.7721], ["O", 0.9984, 0.9723, 0.8383], ["O", 0.5052, 0.0494, 0.3946], ["O", 0.5619, 0.9808, 0.5313], ["O", 0.954, 0.6059, 0.4765], ["O", 0.3803, 0.0245, 0.5008], ["O", 0.6995, 0.9299, 0.7293], ["O", 0.3898, 0.9688, 0.8651], ["O", 0.5662, 0.7762, 0.6613], ["O", 0.309, 0.2118, 0.6122], ["B", 0.8735, 0.2561, 0.3235], ["O", 0.8836, 0.3095, 0.3722], ["O", 0.6862, 0.8707, 0.4146], ["O", 0.7435, 0.2839, 0.8082], ["B", 0.3787, 0.3196, 0.7749], ["O", 0.7219, 0.8738, 0.866], ["O", 0.8409, 0.6291, 0.8724], ["B", 0.5073, 0.9613, 0.8582], ["B", 0.8443, 0.3728, 0.7762], ["O", 0.5144, 0.6055, 0.7551], ["O", 0.9009, 0.7327, 0.3266], ["O", 0.144, 0.185, 0.6722], ["O", 0.3197, 0.6849, 0.6636], ["O", 0.9632, 0.8451, 0.4079], ["B", 0.28, 0.2094, 0.2916], ["B", 0.4438, 0.0941, 0.3612], ["B", 0.6451, 0.4298, 0.4834], ["O", 0.7907, 0.8088, 0.6839], ["O", 0.2301, 0.8089, 0.4312], ["O", 0.6461, 0.5591, 0.6931], ["Al", 0.3607, 0.9828, 0.436], ["O", 0.8, 0.0783, 0.5492], ["O", 0.777, 0.2379, 0.6395], ["O", 0.8094, 0.2943, 0.2874], ["B", 0.6693, 0.5364, 0.2655], ["O", 0.3129, 0.1133, 0.6917], ["O", 0.0946, 0.8907, 0.4939], ["O", 0.1297, 0.6464, 0.6122], ["B", 0.8058, 0.4179, 0.2886], ["O", 0.7372, 0.3993, 0.4599], ["B", 0.8821, 0.4685, 0.4641], ["B", 0.1376, 0.3764, 0.5939], ["O", 0.9423, 0.3389, 0.7568], ["O", 0.4909, 0.7935, 0.3587], ["B", 0.126, 0.7601, 0.63], ["B", 0.216, 0.2009, 0.5757], ["B", 0.3723, 0.0648, 0.2697], ["O", 0.9313, 0.898, 0.554], ["B", 0.6304, 0.8747, 0.368], ["B", 0.9027, 0.242, 0.6426], ["O", 0.1601, 0.1375, 0.4272], ["B", 0.5919, 0.9569, 0.7397], ["H", 0.0524, 0.8631, 0.2326], ["H", 0.841, 0.6614, 0.2241], ["H", 0.667, 0.9732, 0.2066], ["H", 0.0937, 0.7775, 0.1983], ["H", 0.9272, 0.2241, 0.9037], ["H", 0.1783, 0.1737, 0.8904], ["H", 0.9231, 0.7172, 0.8636], ["H", 0.7621, 0.6419, 0.865]]}, "definitions": "The barrier for holes is the channel's valence edge less the insulator's, and that for electrons is the insulator's conduction edge less the channel's. By our own rule, the glass's valence edge passes over one filled level for every 20 anions, which in oxides usually puts it 0.2 to 0.7 eV under the highest, and with nitrogen can put it further. Its conduction edge passes over up to as many empty levels that are spread over fewer than ten atoms.", "run_times": ["r²SCAN and HSE06 on the channel in our DFT code, 2 runs (3 to 12 atoms): 8 to 30 s each on 16 vCPUs (AMD EPYC, Intel Xeon).", "melt, quench and vibrations of the glass with PET-MAD, 6 runs (130 atoms): 1,109 to 1,446 s each on 4 vCPUs (Intel Xeon).", "r²SCAN relaxation of the glass in our DFT code, 6 runs (130 atoms): 233 to 2,054 s each on 16 vCPUs (AMD EPYC, Intel Xeon).", "levels of the glass in our DFT code, once with HSE06 and twice with dielectric-dependent PBE0, 6 runs (130 atoms): 219 to 491 s each on 16 vCPUs (AMD EPYC, Intel Xeon).", "melt and quench of the film with PET-MAD, 16 runs (157 atoms): 1,131 to 3,409 s each on 4 vCPUs (AMD EPYC, Intel Xeon).", "relaxation of the sheet on the film with PET-MAD and D3, 16 runs (193 atoms): 556 to 1,298 s each on 4 vCPUs (AMD EPYC).", "r²SCAN+rVV10 relaxation of the stack in our DFT code, 16 runs (193 atoms): 62 to 158 s each on 16 vCPUs (AMD EPYC, Intel Xeon)."]}